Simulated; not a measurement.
{"title": "GeH₄(g) → GeH₃* + H*, at the two atoms of one dimer (bare Si and bare Si) on otherwise H-covered 3C-SiC(001)-2×1", "sort": "dissociative adsorption", "process": "epitaxy on 3C-SiC from the vapour, or its doping, pretreatment or contamination", "equation": "GeH₄(g) → GeH₃* + H*", "surface": "H-covered 3C-SiC(001)-2×1: rows of dimers, eight to a cell, on the face that ends in Si. Each dangling bond bears H, except at the reacting site. The site is the two atoms of one dimer (Si and Si), which are bare. What it costs to uncover a site isn't counted. In the equation, * marks a group on the surface.", "molecules": ["germane"], "series": [{"series": "dissociative adsorption, as the crystal changes (reaction: GeH₄(g) → GeH₃* + H*; face: (001)-2×1; cover of the other sites: H; site: the two atoms of one dimer)", "what_changes": "the crystal", "here": "3C-SiC, at the two atoms of one dimer (bare Si and bare Si)"}, {"series": "dissociative adsorption, as the reaction changes (crystal: 3C-SiC; face: (001)-2×1; cover of the other sites: H; at the two atoms of one dimer (bare Si and bare Si))", "what_changes": "the reaction", "here": "GeH₄(g) → GeH₃* + H*"}], "method": {"slab": "The slab has 7 atomic layers, and was built at the bulk's r²SCAN+rVV10 lattice constants. Its lowest two layers are held, as is the underside's ending of H on dimers. The top's reconstruction and cover were chosen, and weren't tested against others. For this record DFT relaxed all but the 48 held atoms of the slab's 142 (Si₆₄C₄₈H₃₀), in a periodic cell of 12.31 by 12.31 Å at 90° (1.52 nm²) that is 25 Å high.", "dft": "Plane-wave PAW DFT in our DFT code, with a cutoff of 510 eV (around which the plane waves fade out), a 2×2 mesh of k-points shifted from Γ by 0.5 and 0.5 of a step, Gaussian smearing of 0.02 eV and a dipole correction. Each gas is one molecule in a box, at the same cutoff. Structures were converged on r²SCAN+rVV10's own forces, to 0.03 eV/Å unless a doubt says otherwise, by our optimiser, in which a learned potential only chooses the next point. Each energy is then a single point with a search for lower electronic states, magnetic ones included. The values in HSE06-D3(BJ), rev-vdW-DF2 and RPBE are such single points on r²SCAN+rVV10's structures, and not those methods' own minima or saddles. RPBE has no dispersion term, so can put a state that dispersion binds, as it does a large adsorbed molecule, far too high.", "search": "Paths were searched with the potential PET-MAD (PET-MAD-S 1.6, learned from r²SCAN without spin), with D3(BJ) added. From 2 choices of reacting atoms it relaxed 110 poses with the bonds half made, tried to climb from 3 of them to saddles, and drove the bonds from 10 other starts, and found 9 paths, repeats included. 3 of the lowest paths were then tried in DFT. The record gives one that runs downhill from the gas if there is one, and otherwise the lowest, preferring those without side reactions. Each saddle has a negative curvature in DFT, and was followed down on both sides. A lower path, or another reaction altogether, may exist. Any barrier between the gas and the path's start wasn't searched for in DFT.", "zero_point_terms": "They are harmonic, from the vibrations of 13 atoms at and around the reacting bonds, with all the others held. Each is for r²SCAN+rVV10's own states, and needn't suit a method whose value is between others.", "warnings": "The optimiser's points go through the program's interface for dynamics, which can warn of a trajectory's energy whenever the search jumps to an unrelated structure. A real change of electronic state at a given structure shows against its single point, and is then listed as a doubt."}, "known_errors": ["This sort of step missed our check against measurements. Against 3 measured activation energies of hydrides' and HCl's sticking on Si(001) and Ge(001), with zero-point terms added and the lowest of our mechanisms for each, r²SCAN+rVV10 was off by 0.33 eV on average (98% of their mean size), and too low in each. On the same structures the error was 0.26 eV (77%) in HSE06-D3(BJ), 0.21 eV (62%) in rev-vdW-DF2, 0.19 eV (57%) in RPBE. An apparent activation energy of sticking is only a rough measure of the saddle's energy from the gas.", "In 94 random steps of this kind, a second search with two to four times the tries found a path more than 0.1 eV lower, or one with no barrier, in 6, where barriers averaged 1.0 eV. Six slower ones hadn't ended, and neither search can find a mechanism that wasn't among its routes.", "On our structures, mostly of non-metals, VASP's single points repeated 133 of r²SCAN+rVV10's barriers to 0.008 eV on average (1% of their mean size), and 159 reaction energies to 0.012 eV (1%). A finer k-mesh moved such values by under 0.01 eV on average (under 1%), and by 0.17 eV at most.", "Energies are electronic ones, extrapolated to no smearing, with no zero-point, thermal or entropy terms and no spin–orbit coupling. They hold for this slab and coverage, and the slab's size wasn't varied for this case."], "reacting_bonds": {"site_and_mechanism": "GeH₃ goes to a surface Si atom and H to the other", "bonds_to_form": ["Ge143–Si11", "H144–Si12"], "bonds_to_break": ["Ge143–H144"]}, "outcome": "One saddle was found on the path.", "values": [{"quantity": "barrier", "definition": "The energy of the saddle less that of the path's start.", "eV": {"r²SCAN+rVV10": 0.2, "HSE06-D3(BJ)": 0.18, "rev-vdW-DF2": 0.19, "RPBE": 0.27}, "agreement": "The slab's 3 methods with dispersion span 0.02 eV, or 10% of r²SCAN+rVV10's value.", "zero_point_term_to_add_eV": {"r²SCAN+rVV10": -0.03}}, {"quantity": "saddle's energy from the gas", "definition": "The energy of the saddle less that of the reactants apart. It's negative where the saddle lies below the gas's level.", "eV": {"r²SCAN+rVV10": -0.33, "HSE06-D3(BJ)": -0.53, "rev-vdW-DF2": -0.26, "RPBE": 0.31}, "agreement": "The slab's 3 methods with dispersion agree on the sign, and span 0.27 eV, or 82% of r²SCAN+rVV10's value. RPBE, without dispersion, has the opposite sign to r²SCAN+rVV10.", "zero_point_term_to_add_eV": {"r²SCAN+rVV10": 0.02}}, {"quantity": "reverse barrier", "definition": "The energy of the saddle less that of the path's end.", "eV": {"r²SCAN+rVV10": 2.89, "HSE06-D3(BJ)": 2.95, "rev-vdW-DF2": 2.66, "RPBE": 2.68}, "agreement": "The slab's 3 methods with dispersion span 0.29 eV, or 10% of r²SCAN+rVV10's value.", "zero_point_term_to_add_eV": {"r²SCAN+rVV10": -0.08}}, {"quantity": "largest rise", "definition": "Each method's own largest rise from one state to a later one, between the reactants and the products, among the states that it calculated. In r²SCAN+rVV10 it's from the path's start to the saddle.", "eV": {"r²SCAN+rVV10": 0.2, "HSE06-D3(BJ)": 0.18, "rev-vdW-DF2": 0.19, "RPBE": 0.31}, "agreement": "The slab's 3 methods with dispersion span 0.02 eV, or 10% of r²SCAN+rVV10's value.", "zero_point_term_to_add_eV": {"r²SCAN+rVV10": -0.03}}, {"quantity": "adsorption energy", "definition": "The energy of the path's start less that of the reactants apart. It's negative where the gas binds, before it reacts. Only places near the reacting sites were searched.", "eV": {"r²SCAN+rVV10": -0.53, "HSE06-D3(BJ)": -0.71, "rev-vdW-DF2": -0.46, "RPBE": 0.04}, "agreement": "The slab's 3 methods with dispersion agree on the sign, and span 0.25 eV, or 47% of r²SCAN+rVV10's value. RPBE, without dispersion, has the opposite sign to r²SCAN+rVV10.", "zero_point_term_to_add_eV": {"r²SCAN+rVV10": 0.06}}, {"quantity": "reaction energy", "definition": "The energy of the path's end less that of the reactants apart. It's negative where the step releases energy. The product is the minimum in which this path ends, and may not be the lowest.", "eV": {"r²SCAN+rVV10": -3.22, "HSE06-D3(BJ)": -3.48, "rev-vdW-DF2": -2.92, "RPBE": -2.37}, "agreement": "The slab's 3 methods with dispersion agree on the sign, and span 0.56 eV, or 17% of r²SCAN+rVV10's value. RPBE, without dispersion, has the same sign as r²SCAN+rVV10.", "zero_point_term_to_add_eV": {"r²SCAN+rVV10": 0.1}}], "rate_constants": {"about": "log₁₀ of rates in s⁻¹ over one saddle at one site, by harmonic transition-state theory. Each takes its method's energies, and r²SCAN+rVV10's quantum vibrations of the atoms that the zero-point terms cover, with those under 50 cm⁻¹ raised to that. The spread is that of the methods with dispersion. It isn't the whole error, since tunnelling, other paths, anharmonic motion and the other atoms' entropy are left out. None is given where a barrier is too low for the theory, or from a molecule that the method binds by under 3kT. They haven't been checked against measurements, and aren't rates of growth or etching.", "tables": [{"of": "From the gas over the saddle. It's for a free site and an ideal gas at 1 Torr, and holds while adsorbed molecules mostly desorb again. None is given where they would mostly fill the site.", "rates": [{"celsius": 1100, "log10_per_second": {"r²SCAN+rVV10": 4.0, "HSE06-D3(BJ)": null, "rev-vdW-DF2": 3.8, "RPBE": 1.7}}, {"celsius": 1350, "log10_per_second": {"r²SCAN+rVV10": 4.0, "HSE06-D3(BJ)": null, "rev-vdW-DF2": 3.8, "RPBE": 2.0}}, {"celsius": 1600, "log10_per_second": {"r²SCAN+rVV10": 3.9, "HSE06-D3(BJ)": null, "rev-vdW-DF2": 3.8, "RPBE": 2.2}}]}, {"of": "From the path's start over the saddle. The molecule can desorb instead, so this doesn't rank gases by how readily they react.", "rates": [{"celsius": 1100, "log10_per_second": {"r²SCAN+rVV10": 11.9, "HSE06-D3(BJ)": 12.0, "rev-vdW-DF2": 11.9, "RPBE": null}, "spread_in_decades": 0.1}, {"celsius": 1350, "log10_per_second": {"r²SCAN+rVV10": 12.0, "HSE06-D3(BJ)": 12.1, "rev-vdW-DF2": null, "RPBE": null}}, {"celsius": 1600, "log10_per_second": {"r²SCAN+rVV10": null, "HSE06-D3(BJ)": 12.1, "rev-vdW-DF2": null, "RPBE": null}}]}, {"of": "Backwards from the path's end over the saddle.", "rates": [{"celsius": 1100, "log10_per_second": {"r²SCAN+rVV10": 3.2, "HSE06-D3(BJ)": 3.0, "rev-vdW-DF2": 4.0, "RPBE": 3.9}, "spread_in_decades": 1.0}, {"celsius": 1350, "log10_per_second": {"r²SCAN+rVV10": 4.8, "HSE06-D3(BJ)": 4.6, "rev-vdW-DF2": 5.5, "RPBE": 5.4}, "spread_in_decades": 0.9}, {"celsius": 1600, "log10_per_second": {"r²SCAN+rVV10": 6.0, "HSE06-D3(BJ)": 5.8, "rev-vdW-DF2": 6.6, "RPBE": 6.5}, "spread_in_decades": 0.8}]}]}, "notes": ["HSE06-D3(BJ)'s values are less sure, since the program warned of the surface before the step and the saddle (dispersion reference change)."], "states": {"about": "All of these are r²SCAN+rVV10's, unless a key names another method. An atom's number is its place in the cell, and a bonded neighbour is any atom within about 1.3 times the sum of the covalent radii, which at a saddle can be a mere contact. Energies count from the surface before the step, with any arriving gas far away. An imaginary wavenumber is from DFT's curvature along a direction that the optimiser's model gave, so its size is a lower limit. Stiff vibrations are the harmonic ones above 1300 cm⁻¹, of the atoms around the reacting bonds alone. Bader's charges are left out where their basins were doubtful, and on a slab with covalent bonds between like atoms, where their signs can mislead. Löwdin's are on another scale, and are too positive by the electrons that their orbitals miss, as their mean shows. A slab's gap and edges are those of the whole thin slab at its k-points, surface states and underside included, so they aren't the material's own. Those points omit Γ, so they can overstate even the slab's gap, and serve only to compare states. Where a molecule has no bound empty level, its LUMO is a state of its box. The dipole is the whole cell's, and is positive where its positive end is on top.", "in_order": [{"state": "the surface before the step", "is": "a minimum", "bonded_neighbours_Å": {"Si11": "C23 1.99, C27 1.99, Si12 2.37", "Si12": "C24 1.83, C28 1.83, Si11 2.37"}, "loewdin_charges_e": {"Si11": 0.19, "Si12": 0.81, "mean of all atoms": 0.04}, "gap_eV": {"r²SCAN+rVV10": 1.06, "HSE06-D3(BJ)": 1.6}, "band_edges_from_the_vacuum_eV": {"r²SCAN+rVV10": {"highest_filled": -4.86, "lowest_empty": -3.8}, "HSE06-D3(BJ)": {"highest_filled": -5.11, "lowest_empty": -3.51}}, "dipole_e_Å": 0.04}, {"state": "the arriving gas", "is": "a molecule of GeH₄", "lengths_Å": {"Ge143–H144": 1.52}, "stiff_vibrations_per_cm": [2165, 2175, 2176, 2176], "bonded_neighbours_Å": {"Ge143": "H144 1.52, H147 1.52, H146 1.52, H145 1.52", "H144": "Ge143 1.52"}, "loewdin_charges_e": {"Ge143": 0.39, "H144": -0.04, "mean of all atoms": 0.04}, "homo_lumo_gap_eV": {"r²SCAN+rVV10": 8.5, "HSE06-D3(BJ)": 8.66}}, {"state": "the path's start", "is": "a minimum", "energy_eV": -0.53, "lengths_Å": {"Ge143–Si11": 3.77, "H144–Si12": 1.79, "Ge143–H144": 1.6}, "stiff_vibrations_per_cm": [1779, 2144, 2212, 2229], "bonded_neighbours_Å": {"Si11": "C23 1.99, C27 1.99, Si12 2.38", "Si12": "H144 1.79, C28 1.84, C24 1.84, Si11 2.38", "Ge143": "H146 1.51, H147 1.51, H145 1.52, H144 1.60", "H144": "Ge143 1.60, Si12 1.79"}, "loewdin_charges_e": {"Si11": 0.13, "Si12": 0.76, "Ge143": 0.53, "H144": -0.07, "mean of all atoms": 0.04}, "gap_eV": {"r²SCAN+rVV10": 1.45, "HSE06-D3(BJ)": 1.98}, "dipole_e_Å": 0.49}, {"state": "the saddle", "is": "a saddle", "energy_eV": -0.33, "lengths_Å": {"Ge143–Si11": 3.3, "H144–Si12": 1.59, "Ge143–H144": 1.88}, "angles_deg": {"H144–Ge143–Si11": 88, "Ge143–H144–Si12": 95}, "imaginary_wavenumber_per_cm": 351, "stiff_vibrations_per_cm": [1722, 2084, 2172, 2206], "bonded_neighbours_Å": {"Si11": "C23 1.97, C27 1.97, Si12 2.57", "Si12": "H144 1.59, C28 1.86, C24 1.86, Ge143 2.57, Si11 2.57", "Ge143": "H147 1.51, H146 1.51, H145 1.54, H144 1.88, Si12 2.57", "H144": "Si12 1.59, Ge143 1.88"}, "loewdin_charges_e": {"Si11": 0.21, "Si12": 0.65, "Ge143": 0.5, "H144": -0.01, "mean of all atoms": 0.04}, "gap_eV": {"r²SCAN+rVV10": 1.51, "HSE06-D3(BJ)": 2.06}, "dipole_e_Å": 0.38}, {"state": "the path's end", "is": "a minimum", "energy_eV": -3.22, "lengths_Å": {"Ge143–Si11": 2.4, "H144–Si12": 1.49, "Ge143–H144": 3.91}, "stiff_vibrations_per_cm": [2101, 2137, 2146, 2200], "bonded_neighbours_Å": {"Si11": "C23 1.90, C27 1.90, Si12 2.38, Ge143 2.40", "Si12": "H144 1.49, C28 1.88, C24 1.88, Si11 2.38", "Ge143": "H147 1.52, H146 1.52, H145 1.53, Si11 2.40", "H144": "Si12 1.49"}, "loewdin_charges_e": {"Si11": 0.53, "Si12": 0.66, "Ge143": 0.2, "H144": -0.08, "mean of all atoms": 0.04}, "gap_eV": {"r²SCAN+rVV10": 2.49, "HSE06-D3(BJ)": 3.04}, "dipole_e_Å": 0.09}]}, "structures": {"about": "Positions in Å of the reacting groups and the atoms that hold them, with the vacuum along +z. The slab is periodic in its plane, so two bonded atoms may be printed a cell apart. The minima and saddles are r²SCAN+rVV10's.", "the path's start": "Si11 6.33 6.15 13.99; Si12 8.68 6.16 13.59; C23 6.17 4.60 12.76; C24 9.22 4.60 12.76; C27 6.17 7.71 12.76; C28 9.22 7.71 12.76; Ge143 9.05 6.18 16.60; H144 9.64 6.17 15.10; H145 10.35 6.24 17.40; H146 8.21 7.43 16.70; H147 8.28 4.89 16.75", "the saddle": "Si11 6.29 6.15 14.00; Si12 8.84 6.16 13.69; C23 6.18 4.62 12.77; C24 9.20 4.59 12.75; C27 6.18 7.69 12.77; C28 9.20 7.72 12.75; Ge143 8.70 6.18 16.25; H144 9.94 6.16 14.84; H145 10.01 6.21 17.05; H146 7.90 7.45 16.44; H147 7.96 4.87 16.46", "the path's end": "Si11 6.51 6.15 13.83; Si12 8.89 6.16 13.78; C23 6.17 4.61 12.78; C24 9.22 4.61 12.76; C27 6.17 7.70 12.78; C28 9.22 7.70 12.76; Ge143 5.83 6.14 16.13; H144 9.59 6.16 15.08; H145 7.11 6.08 16.96; H146 5.07 7.40 16.53; H147 4.97 4.94 16.51"}, "run_times": ["relaxations with the learned potential PET-MAD and D3(BJ) (142 atoms): 204 s on 8 vCPUs (AMD EPYC).", "search for the step's paths with the learned potential PET-MAD and D3(BJ) (147 atoms): 3,082 s on 16 vCPUs (Intel Xeon).", "r²SCAN+rVV10 relaxation in our DFT code, with the learned potential PET-MAD choosing the steps, 3 runs (142 to 147 atoms): 138 to 210 s each on 16 vCPUs (Intel Xeon).", "r²SCAN+rVV10 single point in our DFT code, with a search for lower electronic states, 6 runs (142 to 147 atoms): 107 to 403 s each on 16 vCPUs (AMD EPYC, AMD EPYC 9755, Intel Xeon).", "r²SCAN+rVV10 relaxation of a molecule in our DFT code, with the learned potential PET-MAD choosing the steps (5 atoms): 18 s on 8 vCPUs (AMD EPYC).", "r²SCAN+rVV10 single point of a molecule in our DFT code, with a search for lower electronic states (5 atoms): 19 s on 8 vCPUs (AMD EPYC).", "r²SCAN+rVV10 search for saddles and their ends in our DFT code, with the learned potential PET-MAD choosing the steps (147 atoms): 1,240 s on 16 vCPUs (AMD EPYC).", "rev-vdW-DF2 single point of a molecule in our DFT code, with a search for lower electronic states (5 atoms): 11 s on 8 vCPUs (AMD EPYC).", "RPBE single point of a molecule in our DFT code, with a search for lower electronic states (5 atoms): 6 s on 8 vCPUs (AMD EPYC).", "HSE06-D3(BJ) single point of a molecule in our DFT code, with a search for lower electronic states (5 atoms): 16 s on 8 vCPUs (AMD EPYC).", "rev-vdW-DF2 single point in our DFT code, with a search for lower electronic states (142 atoms): 104 s on 16 vCPUs (AMD EPYC).", "RPBE single point in our DFT code, with a search for lower electronic states (142 atoms): 100 s on 16 vCPUs (AMD EPYC).", "HSE06-D3(BJ) single point in our DFT code, with a search for lower electronic states (142 atoms): 22 s on one H100.", "rev-vdW-DF2 single points on 3 structures in our DFT code, with a search for lower electronic states (147 atoms): 223 s on 16 vCPUs (AMD EPYC).", "RPBE single points on 3 structures in our DFT code, with a search for lower electronic states (147 atoms): 157 s on 16 vCPUs (AMD EPYC).", "HSE06-D3(BJ) single points on 3 structures in our DFT code, with a search for lower electronic states (147 atoms): 63 s on one H100.", "r²SCAN+rVV10 force constants by finite differences in our DFT code, 4 runs (142 to 147 atoms): 670 to 1,358 s each on 16 vCPUs (AMD EPYC, Intel Xeon 6975P-C).", "r²SCAN+rVV10 force constants by finite differences in our DFT code (5 atoms): 53 s on 8 vCPUs (AMD EPYC)."]}